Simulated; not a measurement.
{"material": "Sr on InAlAs₂(001)", "family": "semiconductors under one contact", "design": {"semiconductor": "InAlAs2", "face": "(001)", "contact": "Sr"}, "name": "Sr on InAlAs₂(001)", "semiconductor": "InAlAs2", "semiconductor_face": "(001)", "contact": "Sr", "contact_structure": "fcc", "contact_space_group": "Fm-3m", "spin": "none, so any magnetic order is left out", "terminating_element": null, "segregated_element": null, "method": "Periodic cells of alternating semiconductor and contact, each with two interfaces and its own orientation of the contact, which takes the strain. The learned potential PET-MAD chose each cell's endings and arrangement. Our DFT code then relaxed all but the semiconductor's middle in r²SCAN (PAW, 480 eV). A barrier joins r²SCAN's Fermi level to the bulk's HSE06 band edges through the electrostatic potential in that middle, with spin–orbit coupling in the valence edge. It and the interface energy are means of the cell's two interfaces. The interface energy is against the bulk semiconductor and the strained contact, whose strain energy is the learned potential's, at the chemical potentials given, which are in the middle of any range that is left free, and against the pure element for any added atoms. That with no reservoir has each cell at the potentials that favour it least, of those that the two crystals allow with the difference between the two mixed elements held as given. A relaxation has settled once its forces are under 0.12 eV/Å and the next step promises under 0.03 eV, or once they are under 0.35 eV/Å and two steps have gained under 0.03 eV.", "check_against_measurements": {"summary": "The calculated electron barriers were compared with 84 published values, for cleanly laid metals and a few silicides on 16 semiconductors, and their difference between two semiconductors under one contact was 0.42 eV off (root mean square), or 0.38 eV without two partly finished cases. Diamond, SiC, GaN and ZnO were then set aside, as their barriers had been 0.6 to 1.2 eV off in separate checks of changing the contact, and on the other eleven it was 0.30 eV off, against 0.58 eV for predicting none, with barriers that were 0.16 eV too low on average, and nearly 0.4 eV on ZnS, ZnTe and CdTe. The difference between two contacts on one III–V crystal was worse than predicting none, and so was that between two nitrides or other such compounds on Si or Ge. On Ge, counting a later comparison, six of the seven contacts that were calculated under 0.35 eV measure 0.49 to 0.60. The ordered alloys, InAs, GaSb, AlSb, AlP, BP, BAs, BeTe, CdSe, the polar faces of CdS, compound contacts on any of these but Si and Ge, hole barriers, interface energies and the effect of changing the face are unchecked.", "properties": {"electron barrier": {"bar": "missed, with an error in a change of 0.42 eV, against a bar of 0.40 and 1.50 for predicting no change, once two partly finished cases are counted", "least_change_taken_as_resolved": "0.45 eV"}}, "failed": {"a barrier's change between two contacts on one III–V crystal": "an error in a change of 0.22 eV, against a bar of 0.40 and 0.17 for predicting no change", "a barrier's change between two nitrides or other such compounds on Si or Ge": "an error in a change of 0.36 eV, against a bar of 0.40 and 0.26 for predicting no change"}}, "notes": ["arsenic's chemical potential is against its layers as r²SCAN relaxed them, which lie much further apart than in grey arsenic", "every interface is clean and at 0 K; the search lets the outer 3 to 4 Å of each crystal mix, which for a reactive metal can take up most or all of the contact, as that may be only 11 Å thick", "the search is short and can miss the lowest arrangement, and the barriers have no image lowering or band bending", "the k-mesh is shifted to leave out the zone's centre, so states at a band's very edge aren't sampled; a negative barrier means that the Fermi level lies in the band, and its size is rough", "VASP supplied the band edges' small steps from the k-mesh to the true extrema, and the spin–orbit shift", "the two mixed elements' chemical potentials differ as the energies of formation of InAs and AlAs do, or as nearly as the contact allows", "InAlAs₂ is an ordered crystal, which stands for the alloy with equal parts"], "caution": "Some of these results are doubtful; see the notes after them.", "electron_barrier_eV": 0.14, "hole_barrier_eV": 1.22, "hse06_band_gap_eV": 1.36, "interface_energy_J_per_m2": -2.9, "interface_energy_with_no_reservoir_J_per_m2": -2.59, "values_are": "means over the cells", "cells_without_a_result": 0, "barrier_standard_error_eV": 0.3, "barrier_standard_error_is": "from the difference between a cell's two interfaces", "chemical_potentials_against_the_elements_eV": {"In": -0.37, "Al": -0.85, "As": -0.37, "Sr": 0.0}, "cells": [{"contact_face": "(100)", "contact_strains_percent": [-3.7, -3.7], "area_angstrom2": 69.1, "formula": "Al16As39In16Sr20", "electron_barrier_eV": 0.14, "hole_barrier_eV": 1.22, "interface_energy_J_per_m2": -2.9, "rough_electron_barriers_at_the_semiconductors_upper_and_lower_faces_from_the_field_in_its_middle_eV": [-0.16, 0.45], "k_mesh": [4, 4, 1], "largest_force_eV_per_angstrom": 0.206, "relaxation_settled": true, "thickest_mixed_layer_angstrom": 6.1, "contact_atoms": 20, "contact_atoms_over_3.6_angstrom_from_the_semiconductors": 0, "structure_from_the_learned_potential": {"lattice_angstrom": [[8.311, 0.0, 0.0], [0.0, 8.311, 0.0], [-0.694, 5.267, 38.184]], "species": ["As", "As", "As", "As", "As", "Sr", "Sr", "Sr", "Sr", "In", "In", "In", "In", "As", "As", "As", "As", "Al", "Al", "Al", "Al", "As", "As", "As", "As", "In", "In", "In", "In", "As", "As", "As", "As", "Al", "Al", "Al", "Al", "As", "As", "As", "As", "In", "In", "In", "In", "As", "As", "As", "As", "Al", "Al", "Al", "Al", "As", "As", "As", "As", "In", "In", "In", "In", "As", "As", "As", "As", "Al", "Al", "Al", "Al", "As", "As", "As", "As", "Sr", "Sr", "Sr", "Sr", "As", "As", "Sr", "Sr", "Sr", "Sr", "Sr", "Sr", "Sr", "Sr", "Sr", "Sr", "Sr", "Sr"], "cartesian_positions_angstrom": [[0.014, 4.562, -16.835], [4.582, 1.004, -15.879], [4.368, 5.287, -14.121], [0.466, 0.752, -15.042], [6.385, 5.829, -12.676], [4.159, -0.114, -12.736], [0.018, -0.052, -12.264], [4.144, 4.228, -11.116], [0.012, 4.194, -10.898], [2.138, 6.789, -10.355], [6.174, 1.64, -10.425], [6.173, 7.076, -9.984], [2.178, 1.562, -10.441], [0.04, 6.282, -8.635], [8.335, 2.009, -8.732], [4.162, 2.063, -8.676], [4.104, 6.241, -8.598], [0.012, 0.032, -7.231], [0.008, 4.114, -7.288], [4.146, 8.343, -7.241], [4.17, 4.12, -7.253], [6.233, 0.004, -5.909], [6.251, 4.151, -5.928], [2.081, 0.007, -5.896], [2.08, 4.151, -5.931], [6.233, 6.233, -4.298], [6.233, 2.078, -4.298], [2.078, 6.233, -4.298], [2.078, 2.078, -4.298], [0.0, 6.233, -2.695], [0.0, 2.078, -2.695], [4.156, 6.233, -2.695], [4.156, 2.078, -2.695], [0.0, 0.0, -1.348], [0.0, 4.156, -1.348], [4.156, 8.311, -1.348], [4.156, 4.156, -1.348], [6.233, 0.0, 0.0], [6.233, 4.156, 0.0], [2.078, 0.0, 0.0], [2.078, 4.156, 0.0], [6.233, 6.233, 1.603], [6.233, 2.078, 1.603], [2.078, 6.233, 1.603], [2.078, 2.078, 1.603], [0.0, 6.233, 3.206], [0.0, 2.078, 3.206], [4.156, 6.233, 3.206], [4.156, 2.078, 3.206], [0.0, 0.0, 4.554], [0.0, 4.156, 4.554], [4.156, 8.311, 4.554], [4.156, 4.156, 4.554], [6.233, -0.013, 5.93], [6.233, 4.158, 5.923], [2.076, -0.013, 5.918], [2.076, 4.158, 5.913], [2.074, 2.075, 7.474], [6.226, 2.077, 7.493], [6.216, 6.223, 7.523], [2.082, 6.225, 7.505], [8.318, 2.07, 9.108], [4.139, 2.07, 9.104], [8.317, 6.211, 9.136], [4.139, 6.211, 9.154], [8.31, 4.126, 10.461], [4.144, 4.11, 10.473], [8.33, 8.309, 10.431], [4.13, 8.325, 10.443], [6.214, 4.122, 11.996], [2.087, 4.122, 12.101], [6.213, 8.309, 11.97], [2.085, 8.307, 12.022], [8.263, 6.238, 12.945], [4.179, 6.236, 12.944], [4.195, 2.039, 13.149], [8.271, 2.04, 12.962], [4.066, 2.128, 16.599], [8.258, 2.065, 15.968], [2.052, -0.103, 16.174], [2.077, 4.173, 15.694], [6.167, -0.052, 16.166], [6.235, 4.233, 16.352], [7.794, 6.856, 20.142], [9.089, 2.417, 18.876], [3.711, 5.779, 19.339], [4.835, 1.524, 19.575], [5.958, 3.936, 22.525], [5.89, -0.046, 23.534], [1.746, 3.919, 22.275], [1.736, -0.017, 23.097]]}, "structure_relaxed_in_r2scan": {"lattice_angstrom": [[8.311, 0.0, 0.0], [0.0, 8.311, 0.0], [-0.088, 5.484, 38.635]], "species": ["As", "As", "As", "As", "As", "Sr", "Sr", "Sr", "Sr", "In", "In", "In", "In", "As", "As", "As", "As", "Al", "Al", "Al", "Al", "As", "As", "As", "As", "In", "In", "In", "In", "As", "As", "As", "As", "Al", "Al", "Al", "Al", "As", "As", "As", "As", "In", "In", "In", "In", "As", "As", "As", "As", "Al", "Al", "Al", "Al", "As", "As", "As", "As", "In", "In", "In", "In", "As", "As", "As", "As", "Al", "Al", "Al", "Al", "As", "As", "As", "As", "Sr", "Sr", "Sr", "Sr", "As", "As", "Sr", "Sr", "Sr", "Sr", "Sr", "Sr", "Sr", "Sr", "Sr", "Sr", "Sr", "Sr"], "cartesian_positions_angstrom": [[-0.751, 4.369, -17.099], [4.32, 0.748, -16.222], [3.652, 5.006, -14.699], [-0.035, 0.612, -15.128], [6.385, 5.92, -12.452], [3.897, -0.426, -12.982], [-0.058, 0.008, -12.258], [4.027, 4.24, -11.508], [0.023, 4.215, -10.952], [2.122, 6.792, -10.279], [6.066, 1.611, -10.365], [6.178, 7.04, -9.984], [2.169, 1.538, -10.363], [0.04, 6.268, -8.587], [8.292, 2.018, -8.715], [4.116, 2.073, -8.611], [4.106, 6.236, -8.578], [-0.006, 0.024, -7.235], [-0.004, 4.112, -7.287], [4.14, 8.324, -7.239], [4.149, 4.136, -7.261], [6.224, 0.003, -5.881], [6.235, 4.15, -5.913], [2.067, 0.006, -5.882], [2.067, 4.148, -5.91], [6.233, 6.233, -4.298], [6.233, 2.078, -4.298], [2.078, 6.233, -4.298], [2.078, 2.078, -4.298], [0.0, 6.233, -2.695], [0.0, 2.078, -2.695], [4.156, 6.233, -2.695], [4.156, 2.078, -2.695], [0.0, 0.0, -1.348], [0.0, 4.156, -1.348], [4.156, 8.311, -1.348], [4.156, 4.156, -1.348], [6.233, 0.0, 0.0], [6.233, 4.156, 0.0], [2.078, 0.0, 0.0], [2.078, 4.156, 0.0], [6.233, 6.233, 1.603], [6.233, 2.078, 1.603], [2.078, 6.233, 1.603], [2.078, 2.078, 1.603], [0.0, 6.233, 3.206], [0.0, 2.078, 3.206], [4.156, 6.233, 3.206], [4.156, 2.078, 3.206], [0.0, 0.0, 4.554], [0.0, 4.156, 4.554], [4.156, 8.311, 4.554], [4.156, 4.156, 4.554], [6.235, -0.01, 5.924], [6.235, 4.164, 5.924], [2.078, -0.01, 5.912], [2.078, 4.164, 5.914], [2.082, 2.076, 7.488], [6.234, 2.078, 7.507], [6.225, 6.232, 7.544], [2.092, 6.234, 7.524], [8.326, 2.076, 9.105], [4.148, 2.076, 9.098], [8.326, 6.232, 9.14], [4.148, 6.233, 9.158], [8.326, 4.138, 10.453], [4.152, 4.119, 10.467], [8.332, 8.326, 10.456], [4.147, 8.346, 10.471], [6.227, 4.136, 11.937], [2.098, 4.134, 12.009], [6.225, 8.328, 11.946], [2.1, 8.33, 12.007], [8.272, 6.232, 13.045], [4.194, 6.228, 13.041], [4.222, 2.081, 13.291], [8.289, 2.076, 13.045], [4.106, 2.087, 16.722], [8.25, 2.06, 16.044], [2.079, -0.081, 16.166], [2.054, 4.2, 16.118], [6.194, -0.107, 16.497], [6.237, 4.246, 16.616], [7.144, 6.771, 20.7], [9.054, 2.052, 19.064], [3.429, 6.151, 19.544], [4.705, 1.772, 20.042], [6.102, 3.826, 23.181], [5.972, 0.089, 23.956], [1.756, 3.986, 22.431], [1.864, -0.049, 22.874]]}}], "notes_on_the_results": {"notes": ["in cell 1 the two interfaces together are rich in the semiconductor's anions, as the search could choose among a face's endings and add atoms; a real contact with fewer to draw on could have another barrier", "in cell 1 none of the contact's atoms is clear of the semiconductor's, so the Fermi level is the reacted layer's, which needn't be a metal", "at electron barriers under 0.08 eV the Fermi level is inside r²SCAN's own conduction band, whose electrons may hold the barrier up", "in its cell the two crystals have mixed, so the interface isn't abrupt: the barrier there is that of the mixed layer found, and not of the contact's own crystal and face, and the interface energy includes the heat of that reaction, as far as this thin cell and short search let it go", "the search could add or remove atoms at the chemical potentials given, as if from a reservoir, and the interface energy includes what that gained; had the two crystals been their only source, with pure elements left over or the alloy's proportions shifted, the same cells would give −2.59 J/m², or less if those elements reacted in turn", "in cell 1 the thin contact has sheared, changed its structure or lost its order, as most atoms in its middle have left its crystal's sites, and the interface energy includes what that gained", "along (001) this ordered alloy is a stack of pure planes, and the search tried only three of each face's four endings, so which parent compound's layer meets the contact, and a surplus of up to a plane, may come from that limit or from only a slight preference"]}, "run_times": ["structure search with the learned potential PET-MAD, 4 runs (91 to 132 atoms): 263 to 574 s each on 16 vCPUs (AMD EPYC, Intel Xeon).", "r²SCAN relaxation in our DFT code (91 atoms): 210 s on 16 vCPUs (AMD EPYC).", "r²SCAN single point in our DFT code (91 atoms): 487 s on 16 vCPUs (AMD EPYC)."]}